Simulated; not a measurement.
{"formula": "SrLaAuTe3", "space_group": "Pnma", "property": "relaxed structure and formation energy", "method": {"name": "r²SCAN+rVV10", "program": "dft"}, "notes": ["A learned potential took the relaxation's first steps, and DFT finished it. No distortion of lower symmetry was looked for, except any that an order of spins or orbitals brings, so the crystal may be unstable against one.", "The values with spin–orbit coupling rest on a further run, with no atom moved. All the others leave it out.", "The hull is built from a list of measured and predicted phases of these elements, in the same method. Most of those were relaxed by a learned potential and then loosely by DFT, which in a few left the potential's cell as it was.", "In our tests the cohesive energies of 22 transition metals missed by 0.4 eV per atom on average, and a compound carries its elements' errors in proportion.", "A label such as Te1 counts that element's sites, in the structure's order.", "The formation energy is relative to fcc Sr (ferromagnetic in r²SCAN+rVV10, unlike the real metal; the moments lower that metal by about 8 meV per Sr atom), double hcp La, fcc Au and trigonal Te.", "Our list of phases has no other structure of this formula, so none was compared.", "Without spin–orbit coupling, a narrow gap in r²SCAN+rVV10 of a compound of Sb, Te, Hg or Tl can be too wide as well as too narrow.", "With spin–orbit coupling a gap in r²SCAN+rVV10 is usually too narrow, so it needn't be nearer the real one than the gap without."], "caution": "Some of these results are doubtful; see the notes after them.", "structure": {"cell": {"a": 11.733, "b": 4.452, "c": 14.773}, "sites": [["Sr", "4c", 0.2255, 0.25, 0.0085], ["La", "4c", 0.4796, 0.25, 0.245], ["Au", "4c", 0.2572, 0.25, 0.7206], ["Te", "4c", 0.084, 0.25, 0.5965], ["Te", "4c", 0.2326, 0.25, 0.339], ["Te", "4c", 0.4504, 0.25, 0.6071]], "relaxed_in": "r²SCAN+rVV10", "before_relaxation": {"source": "a calculated one from the Open Quantum Materials Database", "space_group": "Pnma", "cell": {"a": 11.794, "b": 4.478, "c": 14.842}, "sites": [["Sr", "4c", 0.2295, 0.25, 0.01], ["La", "4c", 0.482, 0.25, 0.2463], ["Au", "4c", 0.2565, 0.25, 0.7189], ["Te", "4c", 0.0791, 0.25, 0.597], ["Te", "4c", 0.2343, 0.25, 0.3389], ["Te", "4c", 0.4499, 0.25, 0.6053]]}}, "values": {"formation_energy_eV_per_atom": -1.457, "energy_above_hull_meV_per_atom": 44, "cohesive_energy_eV_per_atom": 4.37, "band_gap_eV": 1.14, "gap_is_direct": false, "least_direct_gap_eV": 1.16, "density_g_per_cm3": 6.94, "volume_Å3_per_atom": 32.15, "magnetic_order": "none", "formation_energy_with_spin_orbit_eV_per_atom": -1.448, "band_gap_with_spin_orbit_eV": 0.98, "least_direct_gap_with_spin_orbit_eV": 1.0, "dimensions_of_bonding": 3, "is_polar": false, "nearest_neighbours_Å": {"Au–Te": 2.74, "La–Te": 3.21, "Sr–Te": 3.37}, "neighbours": {"Sr": "7 Te at 3.37 to 3.65 Å", "La": "6 Te (3 at 3.21, 1 at 3.22 and 2 at 3.23 Å) and 2 Au at 3.58 Å [LaTe₆ octahedron, angles 86 to 95°]", "Au": "4 Te (1 at 2.74, 1 at 2.82 and 2 at 2.83 Å) and 2 La at 3.58 Å [AuTe₄ tetrahedron, angles 101 to 116°]", "Te1": "1 Au at 2.74 Å, 2 La at 3.21 Å and 2 Sr at 3.41 Å", "Te2": "2 Au at 2.83 Å (104° apart), 2 La at 3.21 and 3.22 Å and 2 Sr at 3.39 Å", "Te3": "1 Au at 2.82 Å, 2 La at 3.23 Å and 3 Sr (2 at 3.37 and 1 at 3.65 Å)"}, "shortest_distances_of_other_pairs_Å": {"Sr–Au": 3.85}, "lowest_mixture_of_other_formulas": [{"formula": "LaTe2", "space_group": "P4bm", "share_of_atoms": 0.5, "formation_energy_eV_per_atom": -1.642, "structure_is_from": "the Materials Project"}, {"formula": "SrTe", "space_group": "Fm-3m", "share_of_atoms": 0.333, "formation_energy_eV_per_atom": -2.04, "structure_is_from": "the Materials Project"}, {"formula": "Au", "share_of_atoms": 0.167}], "energy_above_that_mixture_meV_per_atom": 44}, "notes_on_the_results": {"notes": ["Through its 7 Te, Sr shares faces with 2 Sr, edges with 2 Sr, 4 La and 3 Au, and corners with 6 La and 3 Au. Through its 6 Te, La shares edges with 4 Sr, 2 La and 4 Au, and corners with 6 Sr and 2 La (La–Te–La 132°). Through its 4 Te, Au shares edges with 3 Sr and 4 La, and corners with 3 Sr and 2 Au (Au–Te–Au 104°).", "No moments survive from a start with parallel spins.", "The band gap is indirect, from Γ to a point near k = (0, 0, 0.17). At their nearest, the two edges' k-points lie 0.07 Å⁻¹ apart. The least direct gap lies at a point near k = (0, 0, 0.17). Here k is in the reciprocal axes of the conventional cell.", "Its band edges weren't searched for again with spin–orbit coupling, so its gap with that may be too wide."], "on_the_method": {"known_error": "On compounds with a large volume per atom in our tests, it missed measured formation enthalpies by 0.06 eV per atom and volumes by 1.7% on average. Its competing phases and elements may have used any of our builds. Put on one zero, their energies agreed within 0.13 meV per atom in nine of ten, but about one magnetic run in fifty ended in another state."}}, "run_times": {"relaxation_and_ground_state": ["The learned potential PET-MAD, first guess at the structure, which DFT may not use (24 atoms): 13 s on 4 vCPUs (AMD EPYC).", "r²SCAN+rVV10 single point, 2 runs (24 atoms, 12 k-points): 25 s and 46 s (spin-polarised) on 4 vCPUs (AMD EPYC).", "r²SCAN+rVV10 single point (24 atoms, 60 k-points): 22 s on 16 vCPUs (AMD EPYC).", "r²SCAN+rVV10 relaxation (24 atoms, 12 k-points, 7 steps): 29 s on 16 vCPUs (AMD EPYC).", "r²SCAN+rVV10 single point with band energies, 2 runs (24 atoms, 12 k-points): 17 s (bands at 7 k-points) and 31 s (bands at 45 k-points) on 16 vCPUs (AMD EPYC).", "r²SCAN+rVV10 single point with band energies (24 atoms, 12 k-points, bands at 4 k-points): 33 s on 4 vCPUs (AMD EPYC).", "r²SCAN+rVV10+SOC single point with band energies (24 atoms, 12 k-points, bands at 11 k-points): 40 s on 16 vCPUs (AMD EPYC).", "Together these used 45 vCPU-minutes."]}}